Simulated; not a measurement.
{"material": "amorphous Al₀.₇Sr₀.₃O₁.₃₅ on 4H-SiC", "family": "amorphous insulators on GaN and silicon carbide", "design": {"channel": "4H-SiC", "host": "Al", "guest": "Sr", "share": 0.3, "nitrogen": 0}, "what": "one periodic stack of amorphous Al₀.₇Sr₀.₃O₁.₃₅ and 4H-SiC(0001), with two interfaces", "formula": "Al32Sr14C120H24O74Si120", "method": "Quenched from the melt with the learned potential PET-MAD, and partly relaxed in r²SCAN with the channel's inner planes held. The barriers use this stack's line-up, HSE06 edges for the channel, and dielectric-dependent PBE0 edges for the vibrating glass. The channel is two mirrored halves, whose backs are capped with hydrogen and face each other across a gap.", "check_against_measurements": {"summary": "Barriers for holes were compared with 18 photoemission values from three groups, mostly of simple oxides on GaN. A change of insulator within one group's values was 0.63 eV off, against 1.03 eV for predicting no change, but among the metal oxides alone it was hardly better than predicting no change. Barriers for electrons failed the same check (1.6 eV off, no better than no change), and oxynitrides, the interface's own dipole and the other properties are unchecked.", "properties": {"barrier for holes": {"bar": "missed, with an error in a change of 0.63 eV, where 0.5 was allowed and predicting no change gives 1.03", "least_change_taken_as_resolved": "0.65 eV"}}, "failed": {"barrier for electrons": "an error in a change of 1.63 eV, against a bar of 0.50 and 1.60 for predicting no change"}}, "known_limit": "Against 12 measured cases on GaN and SiC, ten of this method's conduction edges were within about 0.8 eV, as often high as low. MgO's was about 3 eV too low, and that of an oxide of Al and Ti 1.5 eV too high. So a change in the barrier for electrons between insulators was no better than predicting none.", "caveats": ["By our own rule, a cell is partly crystallised if its cations' strongest Bragg peak is over half a perfect crystal's. Glassy ones have 0.15 to 0.4 of it, and some lie between.", "The hybrid's gaps of these glasses can miss those of real films by about 2 eV either way. Silica's is 9.9 eV against a measured 8.9 (Afanas'ev and Stesmans, 2000), and MgO's barriers on GaN are 2.3 eV for holes and 0.1 for electrons, against a measured 1.2 and 2.8 (Supardan and colleagues, 2019)."], "against_photoemission": "This very pair wasn't compared. In the check's Al₂O₃ on 4H-SiC, the insulator's conduction edge over the channel's valence edge is 0.82 eV below one group's measured value, and the barrier for holes is 0.71 eV above one group's measured value. This design may miss by another amount.", "quench_ps": 13.8, "partly_crystallised": false, "strongest_bragg_peak_of_the_cations": 0.197, "barriers_ev": {"electrons": 1.36, "holes": 2.111}, "r2scan_gap_at_one_k_point_ev": 1.982, "largest_force_left_ev_angstrom": 0.08, "structure_from_learned_potential": {"lattice_angstrom": [[9.228, 5.328, 0.0], [-9.228, 5.328, 0.0], [0.0, 0.0, 47.596]], "sites_fractional": [["Si", 0.0046, 0.5056, 0.5758], ["Si", 0.1688, 0.8393, 0.576], ["Si", 0.0075, 0.0056, 0.5775], ["Si", 0.1682, 0.3357, 0.5754], ["Si", 0.3331, 0.6712, 0.5746], ["Si", 0.334, 0.1697, 0.573], ["Si", 0.4992, 0.5062, 0.5739], ["Si", 0.6701, 0.8396, 0.5794], ["Si", 0.5, 0.004, 0.5762], ["Si", 0.6633, 0.3359, 0.5762], ["Si", 0.8305, 0.674, 0.5772], ["Si", 0.8402, 0.1745, 0.5763], ["C", 0.1677, 0.6732, 0.5621], ["C", 0.3346, 0.0022, 0.5618], ["C", 0.1669, 0.1691, 0.5619], ["C", 0.3312, 0.504, 0.5618], ["C", 0.5042, 0.8381, 0.5639], ["C", 0.5007, 0.3377, 0.5616], ["C", 0.6678, 0.6748, 0.5628], ["C", 0.8374, 0.0032, 0.5648], ["C", 0.6686, 0.1702, 0.5637], ["C", 0.8334, 0.5046, 0.5646], ["C", 0.0015, 0.8372, 0.5637], ["C", 0.0033, 0.339, 0.5622], ["Si", 0.1666, 0.6678, 0.5227], ["Si", 0.3334, 0.9997, 0.5225], ["Si", 0.1658, 0.1666, 0.5225], ["Si", 0.3324, 0.5005, 0.5225], ["Si", 0.5016, 0.8342, 0.5234], ["Si", 0.5004, 0.3341, 0.5223], ["Si", 0.6673, 0.6691, 0.5232], ["Si", 0.8339, 0.9999, 0.5239], ["Si", 0.6669, 0.1672, 0.5234], ["Si", 0.8331, 0.5008, 0.5236], ["Si", 0.0002, 0.8341, 0.5233], ["Si", 0.0005, 0.3343, 0.5228], ["C", 0.1667, 0.5, 0.5098], ["C", 0.3333, 0.8333, 0.5098], ["C", 0.1667, 1.0, 0.5098], ["C", 0.3333, 0.3333, 0.5098], ["C", 0.5, 0.6667, 0.5098], ["C", 0.5, 0.1667, 0.5098], ["C", 0.6667, 0.5, 0.5098], ["C", 0.8333, 0.8333, 0.5098], ["C", 0.6667, 1.0, 0.5098], ["C", 0.8333, 0.3333, 0.5098], ["C", 0.0, 0.6667, 0.5098], ["C", 0.0, 0.1667, 0.5098], ["Si", 0.1667, 0.5, 0.47], ["Si", 0.3333, 0.8333, 0.47], ["Si", 0.1667, 1.0, 0.47], ["Si", 0.3333, 0.3333, 0.47], ["Si", 0.5, 0.6667, 0.47], ["Si", 0.5, 0.1667, 0.47], ["Si", 0.6667, 0.5, 0.47], ["Si", 0.8333, 0.8333, 0.47], ["Si", 0.6667, 1.0, 0.47], ["Si", 0.8333, 0.3333, 0.47], ["Si", 0.0, 0.6667, 0.47], ["Si", 0.0, 0.1667, 0.47], ["C", 0.1667, 0.6667, 0.4567], ["C", 0.3333, 0.0, 0.4567], ["C", 0.1667, 0.1667, 0.4567], ["C", 0.3333, 0.5, 0.4567], ["C", 0.5, 0.8333, 0.4567], ["C", 0.5, 0.3333, 0.4567], ["C", 0.6667, 0.6667, 0.4567], ["C", 0.8333, 0.0, 0.4567], ["C", 0.6667, 0.1667, 0.4567], ["C", 0.8333, 0.5, 0.4567], ["C", 0.0, 0.8333, 0.4567], ["C", 0.0, 0.3333, 0.4567], ["Si", 0.1667, 0.6667, 0.4171], ["Si", 0.3333, 0.0, 0.4171], ["Si", 0.1667, 0.1667, 0.4171], ["Si", 0.3333, 0.5, 0.4171], ["Si", 0.5, 0.8333, 0.4171], ["Si", 0.5, 0.3333, 0.4171], ["Si", 0.6667, 0.6667, 0.4171], ["Si", 0.8333, 0.0, 0.4171], ["Si", 0.6667, 0.1667, 0.4171], ["Si", 0.8333, 0.5, 0.4171], ["Si", 0.0, 0.8333, 0.4171], ["Si", 0.0, 0.3333, 0.4171], ["C", 1.0, 0.5, 0.404], ["C", 0.1667, 0.8333, 0.404], ["C", 0.0, 0.0, 0.404], ["C", 0.1667, 0.3333, 0.404], ["C", 0.3333, 0.6667, 0.404], ["C", 0.3333, 0.1667, 0.404], ["C", 0.5, 0.5, 0.404], ["C", 0.6667, 0.8333, 0.404], ["C", 0.5, 1.0, 0.404], ["C", 0.6667, 0.3333, 0.404], ["C", 0.8333, 0.6667, 0.404], ["C", 0.8333, 0.1667, 0.404], ["Si", 1.0, 0.5, 0.3642], ["Si", 0.1667, 0.8333, 0.3642], ["Si", 0.0, 0.0, 0.3642], ["Si", 0.1667, 0.3333, 0.3642], ["Si", 0.3333, 0.6667, 0.3642], ["Si", 0.3333, 0.1667, 0.3642], ["Si", 0.5, 0.5, 0.3642], ["Si", 0.6667, 0.8333, 0.3642], ["Si", 0.5, 1.0, 0.3642], ["Si", 0.6667, 0.3333, 0.3642], ["Si", 0.8333, 0.6667, 0.3642], ["Si", 0.8333, 0.1667, 0.3642], ["C", 0.1667, 0.6667, 0.3509], ["C", 0.3333, 0.0, 0.3509], ["C", 0.1667, 0.1667, 0.3509], ["C", 0.3333, 0.5, 0.3509], ["C", 0.5, 0.8333, 0.3509], ["C", 0.5, 0.3333, 0.3509], ["C", 0.6667, 0.6667, 0.3509], ["C", 0.8333, 0.0, 0.3509], ["C", 0.6667, 0.1667, 0.3509], ["C", 0.8333, 0.5, 0.3509], ["C", 0.0, 0.8333, 0.3509], ["C", 0.0, 0.3333, 0.3509], ["H", 0.1667, 0.6667, 0.3284], ["H", 0.3333, 0.0, 0.3284], ["H", 0.1667, 0.1667, 0.3284], ["H", 0.3333, 0.5, 0.3284], ["H", 0.5, 0.8333, 0.3284], ["H", 0.5, 0.3333, 0.3284], ["H", 0.6667, 0.6667, 0.3284], ["H", 0.8333, 0.0, 0.3284], ["H", 0.6667, 0.1667, 0.3284], ["H", 0.8333, 0.5, 0.3284], ["H", 0.0, 0.8333, 0.3284], ["H", 0.0, 0.3333, 0.3284], ["Si", 0.0039, 0.4994, 0.001], ["Si", 0.1679, 0.8333, 0.0002], ["Si", 0.0015, 0.0027, 0.9986], ["Si", 0.1654, 0.3335, 0.999], ["Si", 0.3318, 0.6662, 0.0017], ["Si", 0.3365, 0.1703, 0.9984], ["Si", 0.4954, 0.5021, 0.9987], ["Si", 0.6705, 0.8364, 0.0077], ["Si", 0.5017, 0.0038, 0.9999], ["Si", 0.6714, 0.3404, 0.9983], ["Si", 0.8394, 0.6672, 0.9995], ["Si", 0.8314, 0.1675, 0.9975], ["C", 0.1689, 0.6683, 0.0142], ["C", 0.3346, 0.0021, 0.0128], ["C", 0.1692, 0.1688, 0.0122], ["C", 0.3327, 0.5013, 0.0136], ["C", 0.501, 0.8347, 0.0133], ["C", 0.5027, 0.3389, 0.0117], ["C", 0.6683, 0.6664, 0.0117], ["C", 0.8352, 0.0035, 0.0136], ["C", 0.6665, 0.1703, 0.0121], ["C", 0.8364, 0.5018, 0.0138], ["C", 0.0017, 0.8349, 0.0127], ["C", 0.999, 0.3304, 0.0129], ["Si", 0.1666, 0.6666, 0.0534], ["Si", 0.3335, 0.0011, 0.0526], ["Si", 0.1673, 0.167, 0.0521], ["Si", 0.3325, 0.4993, 0.053], ["Si", 0.4997, 0.8339, 0.0538], ["Si", 0.5002, 0.334, 0.0521], ["Si", 0.6671, 0.6656, 0.0532], ["Si", 0.8346, 0.0018, 0.0535], ["Si", 0.6668, 0.1682, 0.0522], ["Si", 0.8339, 0.5, 0.0529], ["Si", 0.0008, 0.8336, 0.0525], ["Si", 0.9994, 0.3323, 0.0525], ["C", 0.1667, 0.5, 0.066], ["C", 0.3333, 0.8333, 0.066], ["C", 0.1667, 1.0, 0.066], ["C", 0.3333, 0.3333, 0.066], ["C", 0.5, 0.6667, 0.066], ["C", 0.5, 0.1667, 0.066], ["C", 0.6667, 0.5, 0.066], ["C", 0.8333, 0.8333, 0.066], ["C", 0.6667, 1.0, 0.066], ["C", 0.8333, 0.3333, 0.066], ["C", 0.0, 0.6667, 0.066], ["C", 0.0, 0.1667, 0.066], ["Si", 0.1667, 0.5, 0.1058], ["Si", 0.3333, 0.8333, 0.1058], ["Si", 0.1667, 1.0, 0.1058], ["Si", 0.3333, 0.3333, 0.1058], ["Si", 0.5, 0.6667, 0.1058], ["Si", 0.5, 0.1667, 0.1058], ["Si", 0.6667, 0.5, 0.1058], ["Si", 0.8333, 0.8333, 0.1058], ["Si", 0.6667, 1.0, 0.1058], ["Si", 0.8333, 0.3333, 0.1058], ["Si", 0.0, 0.6667, 0.1058], ["Si", 0.0, 0.1667, 0.1058], ["C", 0.1667, 0.6667, 0.1191], ["C", 0.3333, 0.0, 0.1191], ["C", 0.1667, 0.1667, 0.1191], ["C", 0.3333, 0.5, 0.1191], ["C", 0.5, 0.8333, 0.1191], ["C", 0.5, 0.3333, 0.1191], ["C", 0.6667, 0.6667, 0.1191], ["C", 0.8333, 0.0, 0.1191], ["C", 0.6667, 0.1667, 0.1191], ["C", 0.8333, 0.5, 0.1191], ["C", 0.0, 0.8333, 0.1191], ["C", 0.0, 0.3333, 0.1191], ["Si", 0.1667, 0.6667, 0.1587], ["Si", 0.3333, 0.0, 0.1587], ["Si", 0.1667, 0.1667, 0.1587], ["Si", 0.3333, 0.5, 0.1587], ["Si", 0.5, 0.8333, 0.1587], ["Si", 0.5, 0.3333, 0.1587], ["Si", 0.6667, 0.6667, 0.1587], ["Si", 0.8333, 0.0, 0.1587], ["Si", 0.6667, 0.1667, 0.1587], ["Si", 0.8333, 0.5, 0.1587], ["Si", 0.0, 0.8333, 0.1587], ["Si", 0.0, 0.3333, 0.1587], ["C", 1.0, 0.5, 0.1718], ["C", 0.1667, 0.8333, 0.1718], ["C", 0.0, 0.0, 0.1718], ["C", 0.1667, 0.3333, 0.1718], ["C", 0.3333, 0.6667, 0.1718], ["C", 0.3333, 0.1667, 0.1718], ["C", 0.5, 0.5, 0.1718], ["C", 0.6667, 0.8333, 0.1718], ["C", 0.5, 1.0, 0.1718], ["C", 0.6667, 0.3333, 0.1718], ["C", 0.8333, 0.6667, 0.1718], ["C", 0.8333, 0.1667, 0.1718], ["Si", 1.0, 0.5, 0.2116], ["Si", 0.1667, 0.8333, 0.2116], ["Si", 0.0, 0.0, 0.2116], ["Si", 0.1667, 0.3333, 0.2116], ["Si", 0.3333, 0.6667, 0.2116], ["Si", 0.3333, 0.1667, 0.2116], ["Si", 0.5, 0.5, 0.2116], ["Si", 0.6667, 0.8333, 0.2116], ["Si", 0.5, 1.0, 0.2116], ["Si", 0.6667, 0.3333, 0.2116], ["Si", 0.8333, 0.6667, 0.2116], ["Si", 0.8333, 0.1667, 0.2116], ["C", 0.1667, 0.6667, 0.2249], ["C", 0.3333, 0.0, 0.2249], ["C", 0.1667, 0.1667, 0.2249], ["C", 0.3333, 0.5, 0.2249], ["C", 0.5, 0.8333, 0.2249], ["C", 0.5, 0.3333, 0.2249], ["C", 0.6667, 0.6667, 0.2249], ["C", 0.8333, 0.0, 0.2249], ["C", 0.6667, 0.1667, 0.2249], ["C", 0.8333, 0.5, 0.2249], ["C", 0.0, 0.8333, 0.2249], ["C", 0.0, 0.3333, 0.2249], ["H", 0.1667, 0.6667, 0.2473], ["H", 0.3333, 0.0, 0.2473], ["H", 0.1667, 0.1667, 0.2473], ["H", 0.3333, 0.5, 0.2473], ["H", 0.5, 0.8333, 0.2473], ["H", 0.5, 0.3333, 0.2473], ["H", 0.6667, 0.6667, 0.2473], ["H", 0.8333, 0.0, 0.2473], ["H", 0.6667, 0.1667, 0.2473], ["H", 0.8333, 0.5, 0.2473], ["H", 0.0, 0.8333, 0.2473], ["H", 0.0, 0.3333, 0.2473], ["O", 0.9626, 0.7765, 0.8786], ["O", 0.3094, 0.5207, 0.6523], ["O", 0.731, 0.2439, 0.7579], ["Al", 0.0823, 0.9029, 0.6375], ["Al", 0.979, 0.622, 0.8836], ["Al", 0.3889, 0.1553, 0.9307], ["O", 0.741, 0.505, 0.8103], ["O", 0.0288, 0.3444, 0.7781], ["Al", 0.0926, 0.02, 0.7709], ["O", 0.934, 0.7918, 0.6585], ["O", 0.2484, 0.9852, 0.9186], ["O", 0.5981, 0.2702, 0.8528], ["Al", 0.3242, 0.7421, 0.6835], ["Al", 0.3367, 0.681, 0.8935], ["O", 0.2217, 0.2097, 0.7775], ["O", 0.3323, 0.6721, 0.9659], ["O", 0.4816, 0.9964, 0.6107], ["Al", 0.6473, 0.8199, 0.7047], ["Sr", 0.5095, 0.2334, 0.7718], ["O", 0.3523, 0.1796, 0.9645], ["O", 0.5497, 0.7546, 0.8072], ["Sr", 0.819, 0.7666, 0.8039], ["O", 0.6245, 0.0071, 0.8419], ["O", 0.4881, 0.9768, 0.9657], ["Al", 0.3392, 0.8383, 0.6291], ["O", 0.4025, 0.1541, 0.7149], ["O", 0.0082, 0.5046, 0.9671], ["Al", 0.8649, 0.5046, 0.951], ["Al", 0.7842, 0.7492, 0.8764], ["Al", 0.1988, 0.3591, 0.7851], ["O", 0.4948, 0.5154, 0.6069], ["O", 0.0396, 0.0151, 0.6128], ["O", 0.3539, 0.9533, 0.7573], ["Sr", 0.9883, 0.8569, 0.9309], ["O", 0.1813, 0.3574, 0.9652], ["O", 0.8156, 0.1511, 0.9645], ["Al", 0.761, 0.7543, 0.6434], ["Al", 0.1917, 0.1903, 0.6315], ["Al", 0.3321, 0.8322, 0.9509], ["O", 0.5122, 0.2002, 0.6645], ["O", 0.739, 0.785, 0.9096], ["O", 0.699, 0.7064, 0.7217], ["Al", 0.9179, 0.3564, 0.7509], ["Sr", 0.4535, 0.5136, 0.7246], ["Al", 0.318, 0.5086, 0.9492], ["O", 0.9128, 0.9769, 0.7744], ["O", 0.1778, 0.8232, 0.9658], ["O", 0.3288, 0.1639, 0.6074], ["O", 0.1135, 0.8913, 0.7929], ["Sr", 0.6795, 0.0258, 0.9263], ["O", 0.2506, 0.8297, 0.7052], ["O", 0.0208, 0.4082, 0.6576], ["O", 0.9854, 0.5464, 0.7501], ["Sr", 0.9725, 0.0803, 0.7082], ["Sr", 0.8272, 0.5077, 0.6437], ["O", 0.9461, 0.2965, 0.7171], ["O", 0.6297, 0.5832, 0.6565], ["Al", 0.3674, 0.6297, 0.8006], ["O", 0.2691, 0.727, 0.7978], ["O", 0.6929, 0.3667, 0.9641], ["O", 0.4649, 0.8714, 0.6576], ["O", 0.2698, 0.4584, 0.8185], ["Sr", 0.6586, 0.1743, 0.7021], ["Sr", 0.6259, 0.5326, 0.924], ["O", 0.8572, 0.1851, 0.6098], ["Al", 0.9264, 0.2265, 0.6433], ["Sr", 0.9975, 0.5379, 0.805], ["Al", 0.7289, 0.4615, 0.8457], ["Al", 0.4814, 0.2316, 0.6306], ["O", 0.6784, 0.8504, 0.6156], ["O", 0.277, 0.3077, 0.6971], ["O", 0.8553, 0.4785, 0.6922], ["O", 0.4458, 0.7088, 0.8644], ["O", 0.3203, 0.6796, 0.6092], ["Al", 0.5164, 0.0809, 0.8394], ["Sr", 0.2472, 0.6767, 0.744], ["O", 0.8411, 0.653, 0.9651], ["Sr", 0.3953, 0.4514, 0.8624], ["O", 0.3291, 0.5384, 0.9128], ["O", 0.3928, 0.8367, 0.9156], ["O", 0.1803, 0.8512, 0.6119], ["Al", 0.6482, 0.946, 0.647], ["O", 0.0221, 0.5128, 0.6098], ["O", 0.7547, 0.8328, 0.8481], ["O", 0.4143, 0.2864, 0.9017], ["O", 0.3759, 0.3148, 0.6475], ["O", 0.1788, 0.7044, 0.8851], ["O", 0.1698, 0.3246, 0.6097], ["O", 0.9059, 0.5037, 0.8553], ["O", 0.9884, 0.0011, 0.9658], ["Al", 0.3546, 0.1986, 0.6808], ["O", 0.4794, 0.5192, 0.9644], ["O", 0.8261, 0.6926, 0.6111], ["O", 0.2072, 0.0551, 0.6575], ["O", 0.7615, 0.1225, 0.66], ["O", 0.1108, 0.9706, 0.7349], ["Al", 0.4595, 0.503, 0.6418], ["O", 0.4546, 0.7274, 0.7059], ["Al", 0.5043, 0.2061, 0.8848], ["Al", 0.2773, 0.9778, 0.7261], ["Al", 0.1701, 0.5473, 0.6333], ["Sr", 0.9191, 0.7013, 0.7149], ["O", 0.886, 0.5507, 0.9159], ["Al", 0.2869, 0.8967, 0.893], ["Sr", 0.7097, 0.008, 0.7712], ["O", 0.2023, 0.7048, 0.6532], ["O", 0.6411, 0.328, 0.6106], ["O", 0.0721, 0.2089, 0.6583], ["O", 0.3922, 0.0282, 0.8683], ["O", 0.1876, 0.5312, 0.6989], ["O", 0.7187, 0.8586, 0.6688], ["Al", 0.5926, 0.8312, 0.8419], ["Al", 0.1953, 0.3866, 0.677], ["O", 0.5512, 0.1612, 0.9165], ["Al", 0.2838, 0.9015, 0.7917], ["Al", 0.9958, 0.4462, 0.6949], ["O", 0.3371, 0.5292, 0.7679], ["O", 0.4264, 0.0547, 0.8085], ["O", 0.7172, 0.9876, 0.7211], ["O", 0.6653, 0.552, 0.8688]]}, "structure_after_r2scan": {"lattice_angstrom": [[9.228, 5.328, 0.0], [-9.228, 5.328, 0.0], [0.0, 0.0, 47.596]], "sites_fractional": [["Si", 0.002, 0.501, 0.5751], ["Si", 0.1659, 0.8336, 0.5757], ["Si", 0.0048, 0.0007, 0.5771], ["Si", 0.1656, 0.3324, 0.5757], ["Si", 0.3301, 0.6656, 0.5744], ["Si", 0.3336, 0.1689, 0.574], ["Si", 0.497, 0.5011, 0.5744], ["Si", 0.6672, 0.8348, 0.579], ["Si", 0.4966, 0.9999, 0.5756], ["Si", 0.663, 0.3306, 0.5755], ["Si", 0.8281, 0.6684, 0.5771], ["Si", 0.8376, 0.1691, 0.5759], ["C", 0.1661, 0.6694, 0.5617], ["C", 0.3319, 0.0001, 0.5621], ["C", 0.1661, 0.1664, 0.5624], ["C", 0.3298, 0.4998, 0.5618], ["C", 0.501, 0.8345, 0.5641], ["C", 0.4999, 0.3345, 0.5617], ["C", 0.665, 0.6699, 0.563], ["C", 0.8352, 0.9987, 0.5644], ["C", 0.6663, 0.1647, 0.563], ["C", 0.8315, 0.5007, 0.5641], ["C", 0.999, 0.8326, 0.5636], ["C", 0.001, 0.3345, 0.5619], ["Si", 0.1663, 0.6672, 0.5226], ["Si", 0.3329, 0.9996, 0.5226], ["Si", 0.1661, 0.1665, 0.5228], ["Si", 0.332, 0.4997, 0.5226], ["Si", 0.501, 0.8337, 0.5234], ["Si", 0.5001, 0.3336, 0.5225], ["Si", 0.6667, 0.668, 0.5233], ["Si", 0.8337, 0.999, 0.5238], ["Si", 0.6665, 0.166, 0.5231], ["Si", 0.8326, 0.5001, 0.5235], ["Si", 0.9997, 0.8331, 0.5233], ["Si", 0.0005, 0.3336, 0.5228], ["C", 0.1667, 0.5, 0.5098], ["C", 0.3333, 0.8333, 0.5098], ["C", 0.1667, 1.0, 0.5098], ["C", 0.3333, 0.3333, 0.5098], ["C", 0.5, 0.6667, 0.5098], ["C", 0.5, 0.1667, 0.5098], ["C", 0.6667, 0.5, 0.5098], ["C", 0.8333, 0.8333, 0.5098], ["C", 0.6667, 1.0, 0.5098], ["C", 0.8333, 0.3333, 0.5098], ["C", 0.0, 0.6667, 0.5098], ["C", 0.0, 0.1667, 0.5098], ["Si", 0.1667, 0.5, 0.47], ["Si", 0.3333, 0.8333, 0.47], ["Si", 0.1667, 1.0, 0.47], ["Si", 0.3333, 0.3333, 0.47], ["Si", 0.5, 0.6667, 0.47], ["Si", 0.5, 0.1667, 0.47], ["Si", 0.6667, 0.5, 0.47], ["Si", 0.8333, 0.8333, 0.47], ["Si", 0.6667, 1.0, 0.47], ["Si", 0.8333, 0.3333, 0.47], ["Si", 0.0, 0.6667, 0.47], ["Si", 0.0, 0.1667, 0.47], ["C", 0.1667, 0.6667, 0.4567], ["C", 0.3333, 0.0, 0.4567], ["C", 0.1667, 0.1667, 0.4567], ["C", 0.3333, 0.5, 0.4567], ["C", 0.5, 0.8333, 0.4567], ["C", 0.5, 0.3333, 0.4567], ["C", 0.6667, 0.6667, 0.4567], ["C", 0.8333, 0.0, 0.4567], ["C", 0.6667, 0.1667, 0.4567], ["C", 0.8333, 0.5, 0.4567], ["C", 0.0, 0.8333, 0.4567], ["C", 0.0, 0.3333, 0.4567], ["Si", 0.1667, 0.6667, 0.4171], ["Si", 0.3333, 0.0, 0.4171], ["Si", 0.1667, 0.1667, 0.4171], ["Si", 0.3333, 0.5, 0.4171], ["Si", 0.5, 0.8333, 0.4171], ["Si", 0.5, 0.3333, 0.4171], ["Si", 0.6667, 0.6667, 0.4171], ["Si", 0.8333, 0.0, 0.4171], ["Si", 0.6667, 0.1667, 0.4171], ["Si", 0.8333, 0.5, 0.4171], ["Si", 0.0, 0.8333, 0.4171], ["Si", 0.0, 0.3333, 0.4171], ["C", 1.0, 0.5, 0.404], ["C", 0.1667, 0.8333, 0.404], ["C", 0.0, 0.0, 0.404], ["C", 0.1667, 0.3333, 0.404], ["C", 0.3333, 0.6667, 0.404], ["C", 0.3333, 0.1667, 0.404], ["C", 0.5, 0.5, 0.404], ["C", 0.6667, 0.8333, 0.404], ["C", 0.5, 1.0, 0.404], ["C", 0.6667, 0.3333, 0.404], ["C", 0.8333, 0.6667, 0.404], ["C", 0.8333, 0.1667, 0.404], ["Si", 1.0, 0.5, 0.3642], ["Si", 0.1667, 0.8333, 0.3642], ["Si", 0.0, 0.0, 0.3642], ["Si", 0.1667, 0.3333, 0.3642], ["Si", 0.3333, 0.6667, 0.3642], ["Si", 0.3333, 0.1667, 0.3642], ["Si", 0.5, 0.5, 0.3642], ["Si", 0.6667, 0.8333, 0.3642], ["Si", 0.5, 1.0, 0.3642], ["Si", 0.6667, 0.3333, 0.3642], ["Si", 0.8333, 0.6667, 0.3642], ["Si", 0.8333, 0.1667, 0.3642], ["C", 0.1667, 0.6667, 0.3509], ["C", 0.3333, 0.0, 0.3509], ["C", 0.1667, 0.1667, 0.3509], ["C", 0.3333, 0.5, 0.3509], ["C", 0.5, 0.8333, 0.3509], ["C", 0.5, 0.3333, 0.3509], ["C", 0.6667, 0.6667, 0.3509], ["C", 0.8333, 0.0, 0.3509], ["C", 0.6667, 0.1667, 0.3509], ["C", 0.8333, 0.5, 0.3509], ["C", 0.0, 0.8333, 0.3509], ["C", 0.0, 0.3333, 0.3509], ["H", 0.1667, 0.6667, 0.3284], ["H", 0.3333, 0.0, 0.3284], ["H", 0.1667, 0.1667, 0.3284], ["H", 0.3333, 0.5, 0.3284], ["H", 0.5, 0.8333, 0.3284], ["H", 0.5, 0.3333, 0.3284], ["H", 0.6667, 0.6667, 0.3284], ["H", 0.8333, 0.0, 0.3284], ["H", 0.6667, 0.1667, 0.3284], ["H", 0.8333, 0.5, 0.3284], ["H", 0.0, 0.8333, 0.3284], ["H", 0.0, 0.3333, 0.3284], ["Si", 0.0037, 0.4974, 0.0012], ["Si", 0.167, 0.8307, 1.0], ["Si", 0.9997, 0.9984, 0.9981], ["Si", 0.1638, 0.3302, 0.9993], ["Si", 0.331, 0.6626, 0.0021], ["Si", 0.3338, 0.1669, 0.9977], ["Si", 0.4947, 0.4991, 0.9988], ["Si", 0.6699, 0.8345, 0.0073], ["Si", 0.5001, 0.0002, 0.9999], ["Si", 0.6698, 0.3359, 0.9986], ["Si", 0.8378, 0.6639, 0.9996], ["Si", 0.8312, 0.1656, 0.998], ["C", 0.1683, 0.6662, 0.0143], ["C", 0.3336, 0.0003, 0.0125], ["C", 0.1673, 0.1652, 0.012], ["C", 0.332, 0.4982, 0.0138], ["C", 0.5002, 0.8321, 0.0135], ["C", 0.5009, 0.335, 0.0114], ["C", 0.6673, 0.6644, 0.0118], ["C", 0.8349, 0.0013, 0.0134], ["C", 0.6651, 0.1667, 0.0122], ["C", 0.8351, 0.4987, 0.0139], ["C", 0.0008, 0.832, 0.0126], ["C", 0.9986, 0.3289, 0.0132], ["Si", 0.1664, 0.6661, 0.0533], ["Si", 0.3333, 0.001, 0.0524], ["Si", 0.167, 0.1662, 0.0519], ["Si", 0.3323, 0.4987, 0.0531], ["Si", 0.4997, 0.8335, 0.0538], ["Si", 0.4996, 0.3332, 0.0519], ["Si", 0.6669, 0.6655, 0.0532], ["Si", 0.8344, 0.0012, 0.0533], ["Si", 0.6663, 0.1675, 0.0522], ["Si", 0.8339, 0.4996, 0.0529], ["Si", 0.0008, 0.8331, 0.0523], ["Si", 0.9993, 0.332, 0.0525], ["C", 0.1667, 0.5, 0.066], ["C", 0.3333, 0.8333, 0.066], ["C", 0.1667, 1.0, 0.066], ["C", 0.3333, 0.3333, 0.066], ["C", 0.5, 0.6667, 0.066], ["C", 0.5, 0.1667, 0.066], ["C", 0.6667, 0.5, 0.066], ["C", 0.8333, 0.8333, 0.066], ["C", 0.6667, 1.0, 0.066], ["C", 0.8333, 0.3333, 0.066], ["C", 0.0, 0.6667, 0.066], ["C", 0.0, 0.1667, 0.066], ["Si", 0.1667, 0.5, 0.1058], ["Si", 0.3333, 0.8333, 0.1058], ["Si", 0.1667, 1.0, 0.1058], ["Si", 0.3333, 0.3333, 0.1058], ["Si", 0.5, 0.6667, 0.1058], ["Si", 0.5, 0.1667, 0.1058], ["Si", 0.6667, 0.5, 0.1058], ["Si", 0.8333, 0.8333, 0.1058], ["Si", 0.6667, 1.0, 0.1058], ["Si", 0.8333, 0.3333, 0.1058], ["Si", 0.0, 0.6667, 0.1058], ["Si", 0.0, 0.1667, 0.1058], ["C", 0.1667, 0.6667, 0.1191], ["C", 0.3333, 0.0, 0.1191], ["C", 0.1667, 0.1667, 0.1191], ["C", 0.3333, 0.5, 0.1191], ["C", 0.5, 0.8333, 0.1191], ["C", 0.5, 0.3333, 0.1191], ["C", 0.6667, 0.6667, 0.1191], ["C", 0.8333, 0.0, 0.1191], ["C", 0.6667, 0.1667, 0.1191], ["C", 0.8333, 0.5, 0.1191], ["C", 0.0, 0.8333, 0.1191], ["C", 0.0, 0.3333, 0.1191], ["Si", 0.1667, 0.6667, 0.1587], ["Si", 0.3333, 0.0, 0.1587], ["Si", 0.1667, 0.1667, 0.1587], ["Si", 0.3333, 0.5, 0.1587], ["Si", 0.5, 0.8333, 0.1587], ["Si", 0.5, 0.3333, 0.1587], ["Si", 0.6667, 0.6667, 0.1587], ["Si", 0.8333, 0.0, 0.1587], ["Si", 0.6667, 0.1667, 0.1587], ["Si", 0.8333, 0.5, 0.1587], ["Si", 0.0, 0.8333, 0.1587], ["Si", 0.0, 0.3333, 0.1587], ["C", 1.0, 0.5, 0.1718], ["C", 0.1667, 0.8333, 0.1718], ["C", 0.0, 0.0, 0.1718], ["C", 0.1667, 0.3333, 0.1718], ["C", 0.3333, 0.6667, 0.1718], ["C", 0.3333, 0.1667, 0.1718], ["C", 0.5, 0.5, 0.1718], ["C", 0.6667, 0.8333, 0.1718], ["C", 0.5, 1.0, 0.1718], ["C", 0.6667, 0.3333, 0.1718], ["C", 0.8333, 0.6667, 0.1718], ["C", 0.8333, 0.1667, 0.1718], ["Si", 1.0, 0.5, 0.2116], ["Si", 0.1667, 0.8333, 0.2116], ["Si", 0.0, 0.0, 0.2116], ["Si", 0.1667, 0.3333, 0.2116], ["Si", 0.3333, 0.6667, 0.2116], ["Si", 0.3333, 0.1667, 0.2116], ["Si", 0.5, 0.5, 0.2116], ["Si", 0.6667, 0.8333, 0.2116], ["Si", 0.5, 1.0, 0.2116], ["Si", 0.6667, 0.3333, 0.2116], ["Si", 0.8333, 0.6667, 0.2116], ["Si", 0.8333, 0.1667, 0.2116], ["C", 0.1667, 0.6667, 0.2249], ["C", 0.3333, 0.0, 0.2249], ["C", 0.1667, 0.1667, 0.2249], ["C", 0.3333, 0.5, 0.2249], ["C", 0.5, 0.8333, 0.2249], ["C", 0.5, 0.3333, 0.2249], ["C", 0.6667, 0.6667, 0.2249], ["C", 0.8333, 0.0, 0.2249], ["C", 0.6667, 0.1667, 0.2249], ["C", 0.8333, 0.5, 0.2249], ["C", 0.0, 0.8333, 0.2249], ["C", 0.0, 0.3333, 0.2249], ["H", 0.1667, 0.6667, 0.2473], ["H", 0.3333, 0.0, 0.2473], ["H", 0.1667, 0.1667, 0.2473], ["H", 0.3333, 0.5, 0.2473], ["H", 0.5, 0.8333, 0.2473], ["H", 0.5, 0.3333, 0.2473], ["H", 0.6667, 0.6667, 0.2473], ["H", 0.8333, 0.0, 0.2473], ["H", 0.6667, 0.1667, 0.2473], ["H", 0.8333, 0.5, 0.2473], ["H", 0.0, 0.8333, 0.2473], ["H", 0.0, 0.3333, 0.2473], ["O", 0.9408, 0.7404, 0.8764], ["O", 0.3081, 0.5192, 0.6534], ["O", 0.7073, 0.2036, 0.7566], ["Al", 0.0716, 0.886, 0.6369], ["Al", 0.9621, 0.5908, 0.8835], ["Al", 0.3532, 0.1358, 0.9288], ["O", 0.7362, 0.4764, 0.811], ["O", 0.0026, 0.2946, 0.7768], ["Al", 0.0755, 0.9798, 0.7694], ["O", 0.9285, 0.7748, 0.6588], ["O", 0.2202, 0.9645, 0.9167], ["O", 0.5742, 0.234, 0.8514], ["Al", 0.3086, 0.6945, 0.6819], ["Al", 0.3237, 0.6627, 0.8941], ["O", 0.2033, 0.1692, 0.7762], ["O", 0.3322, 0.6658, 0.9663], ["O", 0.4718, 0.9972, 0.6113], ["Al", 0.6328, 0.7824, 0.7047], ["Sr", 0.4784, 0.1794, 0.7688], ["O", 0.3445, 0.1731, 0.9635], ["O", 0.5234, 0.7109, 0.8074], ["Sr", 0.8143, 0.7349, 0.8052], ["O", 0.6043, 0.9724, 0.8405], ["O", 0.4854, 0.9695, 0.9657], ["Al", 0.3235, 0.8153, 0.6298], ["O", 0.3882, 0.1087, 0.7127], ["O", 0.0083, 0.5021, 0.9673], ["Al", 0.8623, 0.4978, 0.9519], ["Al", 0.7595, 0.7062, 0.8758], ["Al", 0.1747, 0.315, 0.7843], ["O", 0.487, 0.5023, 0.6074], ["O", 0.038, 0.007, 0.6123], ["O", 0.3304, 0.9098, 0.7565], ["Sr", 0.9611, 0.8372, 0.9297], ["O", 0.1778, 0.351, 0.9656], ["O", 0.8182, 0.1526, 0.9649], ["Al", 0.7553, 0.7286, 0.6441], ["Al", 0.1861, 0.1774, 0.6316], ["Al", 0.3295, 0.8217, 0.9513], ["O", 0.4993, 0.1859, 0.6621], ["O", 0.7169, 0.7347, 0.9095], ["O", 0.6847, 0.6702, 0.7219], ["Al", 0.895, 0.317, 0.7499], ["Sr", 0.4442, 0.477, 0.7271], ["Al", 0.3159, 0.5014, 0.9499], ["O", 0.8962, 0.9365, 0.7732], ["O", 0.1788, 0.82, 0.9658], ["O", 0.3356, 0.1677, 0.6089], ["O", 0.0934, 0.8522, 0.7919], ["Sr", 0.6705, 0.0503, 0.9279], ["O", 0.2358, 0.7842, 0.7045], ["O", 0.9963, 0.3859, 0.6548], ["O", 0.9642, 0.5064, 0.7518], ["Sr", 0.964, 0.0516, 0.7074], ["Sr", 0.8201, 0.4852, 0.6437], ["O", 0.9234, 0.2598, 0.7161], ["O", 0.6235, 0.5568, 0.6561], ["Al", 0.3421, 0.5872, 0.8003], ["O", 0.244, 0.6836, 0.7971], ["O", 0.6912, 0.3573, 0.9643], ["O", 0.4537, 0.8472, 0.6569], ["O", 0.2403, 0.4155, 0.818], ["Sr", 0.6434, 0.1395, 0.7011], ["Sr", 0.6073, 0.4883, 0.924], ["O", 0.8509, 0.1743, 0.6092], ["Al", 0.9137, 0.2043, 0.643], ["Sr", 0.9766, 0.4879, 0.8054], ["Al", 0.7119, 0.4242, 0.8459], ["Al", 0.4885, 0.1674, 0.6265], ["O", 0.6699, 0.8395, 0.6147], ["O", 0.2607, 0.2673, 0.7016], ["O", 0.8441, 0.4468, 0.6924], ["O", 0.4236, 0.6807, 0.8642], ["O", 0.3151, 0.6687, 0.6087], ["Al", 0.4942, 0.0442, 0.8387], ["Sr", 0.2232, 0.6307, 0.743], ["O", 0.8372, 0.6445, 0.9654], ["Sr", 0.3699, 0.4258, 0.8623], ["O", 0.3175, 0.5223, 0.9136], ["O", 0.3772, 0.8225, 0.9155], ["O", 0.1755, 0.8404, 0.6117], ["Al", 0.6373, 0.9156, 0.6472], ["O", 0.018, 0.5064, 0.6088], ["O", 0.7301, 0.7932, 0.8481], ["O", 0.3738, 0.2555, 0.8984], ["O", 0.3378, 0.3068, 0.6533], ["O", 0.1617, 0.6781, 0.8856], ["O", 0.1653, 0.3216, 0.6103], ["O", 0.8855, 0.4607, 0.8572], ["O", 0.9852, 0.9915, 0.9652], ["Al", 0.342, 0.1716, 0.6802], ["O", 0.4776, 0.512, 0.9644], ["O", 0.8237, 0.6829, 0.6111], ["O", 0.1979, 0.0358, 0.6566], ["O", 0.7479, 0.0931, 0.659], ["O", 0.0958, 0.9308, 0.7335], ["Al", 0.4523, 0.4857, 0.6421], ["O", 0.4405, 0.6849, 0.7048], ["Al", 0.4708, 0.178, 0.8826], ["Al", 0.26, 0.9336, 0.7242], ["Al", 0.1571, 0.5216, 0.6326], ["Sr", 0.9041, 0.663, 0.717], ["O", 0.874, 0.5283, 0.9163], ["Al", 0.2614, 0.8698, 0.893], ["Sr", 0.6977, 0.9735, 0.7702], ["O", 0.1874, 0.6792, 0.6526], ["O", 0.6418, 0.3083, 0.6097], ["O", 0.0606, 0.1908, 0.6585], ["O", 0.3705, 0.996, 0.8679], ["O", 0.1712, 0.4877, 0.6975], ["O", 0.7049, 0.827, 0.6687], ["Al", 0.5708, 0.7958, 0.8412], ["Al", 0.2111, 0.3573, 0.6762], ["O", 0.5241, 0.155, 0.9159], ["Al", 0.2611, 0.8581, 0.791], ["Al", 0.981, 0.4064, 0.6926], ["O", 0.3136, 0.4867, 0.7679], ["O", 0.4015, 0.0124, 0.8078], ["O", 0.7017, 0.9512, 0.7204], ["O", 0.6424, 0.5099, 0.8687]]}, "definitions": "The barrier for holes is the channel's valence edge less the insulator's, and that for electrons is the insulator's conduction edge less the channel's. By our own rule, the glass's valence edge passes over one filled level for every 20 anions, which in oxides usually puts it 0.2 to 0.7 eV under the highest, and with nitrogen can put it further. Its conduction edge passes over up to as many empty levels that are spread over fewer than ten atoms.", "run_times": ["r²SCAN and HSE06 on the channel's crystal (8 atoms): 8 s on 16 vCPUs (Intel Xeon).", "melt, quench and vibrations of the glass with PET-MAD, 6 runs (115 atoms): 1,090 to 1,220 s each on 4 vCPUs (Intel Xeon).", "r²SCAN relaxation of the glass in the DFT code, 6 runs (115 atoms): 148 to 572 s each on 16 vCPUs (Intel Xeon).", "levels of the glass in the DFT code, once with HSE06 and twice with dielectric-dependent PBE0, 6 runs (115 atoms): 304 to 1,011 s each on 16 vCPUs (Intel Xeon).", "melt and quench of the insulator on the channel with PET-MAD, 10 runs (288 atoms): 1,109 to 3,029 s each on 16 vCPUs (AMD EPYC, Intel Xeon).", "r²SCAN relaxation of the stack in the DFT code, 10 runs (384 atoms): 246 to 637 s each on 16 vCPUs (Intel Xeon)."]}